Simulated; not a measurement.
{"formula": "Ta2O3(SeO4)2", "space_group": "R-3m", "property": "relaxed structure and formation energy", "method": {"name": "r²SCAN+rVV10", "program": "dft", "known_error": "On layered crystals in our tests, it missed measured formation enthalpies by 0.08 eV per atom and volumes by 1.9% on average. Its competing phases and elements may have used any of our builds. Put on one zero, their energies agreed within 0.13 meV per atom in nine of ten, but about one magnetic run in fifty ended in another state."}, "notes": ["The values with spin–orbit coupling rest on a further run, with no atom moved. All the others leave it out.", "The hull is built from a list of measured and predicted phases of these elements, in the same method. Most of those were relaxed by a learned potential and then loosely by DFT, which in a few left the potential's cell as it was.", "In our tests the cohesive energies of 22 transition metals missed by 0.4 eV per atom on average, and a compound carries its elements' errors in proportion.", "A label such as O1 counts that element's sites, in the structure's order.", "The formation energy is relative to bcc Ta, trigonal Se and O₂ molecules.", "Our list of phases has no other structure of this formula, so none was compared.", "In a wide-gap oxide of Ti, V, Nb, Ta, Mo or W, the gap in r²SCAN+rVV10 is typically 0 to 15% below the measured edge of absorption, by our tests."], "caution": "Some of these results are doubtful; see the notes after them.", "structure": {"cell": {"a": 5.44, "c": 24.887}, "sites": [["Ta", "6c", 0, 0, 0.1246], ["Se", "6c", 0, 0, 0.3822], ["O", "6c", 0, 0, 0.3184], ["O", "9d", 0.5, 0, 0.5], ["O", "18h", 0.1619, 0.8381, 0.5923]], "relaxed_in": "r²SCAN+rVV10", "before_relaxation": {"source": "a calculated one, made by putting other elements into a structure from the Materials Project or the Crystallography Open Database and relaxing it with the learned potential PET-OMat", "space_group": "R-3m", "cell": {"a": 5.515, "c": 26.173}, "sites": [["Ta", "6c", 0, 0, 0.1265], ["Se", "6c", 0, 0, 0.3868], ["O", "6c", 0, 0, 0.3252], ["O", "9d", 0.5, 0, 0.5], ["O", "18h", 0.1629, 0.8371, 0.5886]]}}, "values": {"formation_energy_eV_per_atom": -1.764, "energy_above_hull_meV_per_atom": 37, "cohesive_energy_eV_per_atom": 5.33, "band_gap_eV": 3.39, "gap_is_direct": true, "least_direct_gap_eV": 3.39, "density_g_per_cm3": 5.43, "volume_Å3_per_atom": 14.17, "magnetic_order": "none", "formation_energy_with_spin_orbit_eV_per_atom": -1.76, "band_gap_with_spin_orbit_eV": 3.3, "least_direct_gap_with_spin_orbit_eV": 3.3, "dimensions_of_bonding": 2, "is_polar": false, "nearest_neighbours_Å": {"Se–O": 1.59, "Ta–O": 1.89}, "neighbours": {"Ta": "6 O (3 at 1.89 and 3 at 2.04 Å) [TaO₆ octahedron]", "Se": "4 O (1 at 1.59 and 3 at 1.65 Å) [SeO₄ tetrahedron, angles 106 to 113°]", "O1": "1 Se at 1.59 Å", "O2": "2 Ta at 1.89 Å (180° apart)", "O3": "1 Se at 1.65 Å and 1 Ta at 2.04 Å (Se–O–Ta 165°)"}, "shortest_distances_of_other_pairs_Å": {"Ta–Ta": 3.78}, "lowest_mixture_of_other_formulas": [{"formula": "Ta2O3(SeO3)2", "space_group": "P2_1/c", "share_of_atoms": 0.867, "formation_energy_eV_per_atom": -2.067, "structure_is_by_analogy": true}, {"formula": "O2", "space_group": "C2/m", "share_of_atoms": 0.133, "formation_energy_eV_per_atom": -0.068, "structure_is_from": "the Materials Project"}], "energy_above_that_mixture_meV_per_atom": 37}, "notes_on_the_results": {"notes": ["A learned potential took the relaxation's first steps, and DFT finished it. Its relaxation looked for no distortion of lower symmetry, except any that an order of spins or orbitals brings. A separate calculation of its harmonic phonons, in the same method, gave an imaginary mode. That may mean that the crystal would distort at 0 K. These values are for the structure as given.", "Through its 6 O, Ta shares corners with 3 Ta (Ta–O–Ta 180°) and 3 Se. Through its 4 O, Se shares corners with 3 Ta.", "The strongest bonds, judged by their lengths, form layers, and the shortest contact between those is O–O at 3.10 Å.", "No moments survive from a start with parallel spins.", "The band gap is direct, at Γ. The valence bands are as high at the zone-boundary point k = (0, 0, 1.5), to within 0.01 eV. Here k is in the reciprocal axes of the conventional cell."]}, "run_times": {"relaxation_and_ground_state": ["The learned potential PET-MAD, first guess at the structure, which DFT may not use (15 atoms): 13 s on 4 vCPUs (AMD EPYC).", "r²SCAN+rVV10 single point, 2 runs (15 atoms): 7 s (49 k-points, spin-polarised) and 7 s (32 k-points) on 4 vCPUs (AMD EPYC).", "r²SCAN+rVV10 relaxation (15 atoms, 49 k-points, 8 steps): 10 s on 4 vCPUs (AMD EPYC).", "r²SCAN+rVV10 relaxation (15 atoms, 196 k-points, 2 steps): 7 s on 16 vCPUs (AMD EPYC).", "r²SCAN+rVV10 single point with band energies, 2 runs (15 atoms, 49 k-points): 6 s (bands at 36 k-points) and 7 s (bands at 7 k-points) on 4 vCPUs.", "r²SCAN+rVV10+SOC single point with band energies (15 atoms, 32 k-points, bands at 10 k-points): 27 s on 4 vCPUs (Intel Xeon Platinum 8259CL).", "Together these used 7.0 vCPU-minutes."]}}